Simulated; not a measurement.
{"material": "amorphous SiO₂/largely crystalline HfO₂ with an oxide layer of 75% Dy and 25% Ba", "family": "dipole layers between amorphous silica and largely crystalline hafnia", "design": {"dopant": "Dy", "codopant": "Ba", "share": 25}, "added_cations_1e14_per_cm2": {"Ba": 1.81, "Dy": 5.44}, "method": "Learned potentials made this structure. NEP89 quenched the two films, and PET-MAD relaxed them, and then, with every mass set to 25 u, melted the middle of the stack at 5000 K, held it at 3200 K for 4.5 ps, cooled it to 1400 K in 9 ps and then to 100 K, and relaxed it. r²SCAN in our DFT code at 500 eV (PAW, Γ point, dipole correction) then relaxed it for up to 12 steps, towards 0.12 eV/Å. Atoms tagged 0 stayed where the potentials put them, and those tagged 2 moved as one body. The undoped stacks' and crystalline oxides' values were calculated beforehand in our DFT code, with the same PAW files. A threshold shift is the vacuum step of a blank, which is the same stack with a layer of HfO₂, less this stack's. The learned potential is poor for open 4f shells, so it melted Y in place of Dy, and only the DFT relaxation tells the two apart. There Dy is trivalent, with its 4f electrons held in the core, so their levels are left out of the gap.", "check_against_measurements": "This method missed its check: for six elements, differences between mean shifts were 0.32 V off, where 0.25 was allowed and predicting no change gives 0.44. That supports a large change's direction, and not its size. The other quantities are unchecked. No measured shift was compared for Ba. Measured with Dy alone, in other stacks: about −0.25 V from a 1 nm cap, of which an unknown share reached the interface (Van Elshocht et al., Journal of Vacuum Science and Technology B 27, 209, 2009).", "limits": "There is no silicon channel, gate metal or fixed charge, and the layer was put at the interface by hand. The potentials have no explicit long-range electrostatics. PET-MAD's energies favour large dipoles more than r²SCAN's do, so it probably exaggerates differences between layers. The slab's free faces can set its gap. The melt's height is fixed by an assumed volume for each oxide, which the added thickness mostly repeats.", "note": "This is one small glass. Its step scatters from glass to glass by 0.6 to 1.2 V, depending on the layer, so only the mean of many is a prediction. A state's shares are as our DFT code divides it among the atoms, and another division would give other shares.", "caution": "Some of these results are doubtful; see the notes after them.", "zero_of_the_shifts": "The blank only adds HfO₂ to HfO₂, which should shift nothing, yet its vacuum step lies 0.26 ± 0.05 V from that of the stack with no layer, for an unknown cause. So the zero of these shifts is unsure by about that much, and those from the blank were mostly more negative than the measured ones.", "threshold_shift_of_all_cells_V": {"mean": -0.667, "standard_error": 0.075, "cells": 128, "mean_from_the_stack_with_no_layer": -0.402}, "r2SCAN": {"vacuum_step_hafnia_less_silica_eV": -1.887, "slab_gap_eV": 4.16, "highest_filled_state_shares": {"O": 0.95, "Si": 0.01, "Hf": 0.03, "Ba": 0.0, "Dy": 0.01}, "lowest_empty_state_shares": {"O": 0.39, "Si": 0.0, "Hf": 0.61, "Ba": 0.0, "Dy": 0.0}, "threshold_shift_V": 0.097, "largest_force_left_eV_per_angstrom": 0.097, "dopants": {"Ba": {"effective_coordination_number": 4.8, "oxygen_bond_angstrom": 2.702, "share_of_its_oxygens_on_Si": 0.5, "share_of_its_oxygens_on_Hf": 0.5}, "Dy": {"effective_coordination_number": 5.16, "oxygen_bond_angstrom": 2.256, "share_of_its_oxygens_on_Si": 0.58, "share_of_its_oxygens_on_Hf": 0.42}}, "Si_O_Si_bridges": 40, "oxygens_on_one_Si": 16, "O_O_bonds": 0}, "structure_from_the_learned_potentials": {"cell_angstrom": [10.5, 10.5, 29.0], "elements": "O O Si O Si O Si O O O O Si O Si O O Si O O O O O O Si O O O O Si O O O Si Si Si O O Si O O Si O Si O O Si Si O O Si O Si Si O Si Si O O O O O O O O O O O Si O O Si Si Hf O O Hf O Hf Hf O O O O O O Hf O Hf O O O O O Hf Hf O Hf Hf O O Hf Hf O O Hf Hf Hf O O Hf O Hf O O O O O O Hf Hf O O O Hf O Hf O O O O O O O O O O O O Hf O O O Hf Hf O O Ba Dy O O O Dy Dy O Dy Dy O O O Ba Dy O O", "tags": "1110001100010010101011111100111101111010010011000101000010111001101101012222221122122222112122221221112112112121112222121212112111211111211211211111111111111111111", "positions_angstrom": [[6.924, 3.103, 10.174], [3.496, 5.548, 9.737], [0.903, 7.353, 11.126], [10.055, 2.446, 8.836], [4.059, 4.326, 5.886], [10.076, 6.903, 7.678], [3.195, 4.024, 15.168], [4.764, 3.422, 11.72], [9.13, 8.247, 5.8], [6.52, 6.773, 7.641], [8.006, 0.011, 5.732], [5.102, 8.315, 11.382], [5.602, 4.932, 5.82], [1.937, 6.441, 5.578], [7.945, 7.329, 12.492], [5.473, 0.71, 6.469], [8.3, 6.889, 10.937], [7.048, 4.171, 7.873], [9.904, 6.702, 11.105], [9.766, 10.467, 7.584], [7.149, 0.416, 14.123], [1.386, 7.442, 9.587], [3.656, 9.053, 11.331], [3.274, 1.525, 9.35], [4.793, 1.419, 9.895], [9.117, 4.643, 9.42], [3.003, 5.303, 5.04], [2.064, 6.485, 7.204], [2.361, 9.944, 11.531], [4.943, 6.966, 12.27], [1.118, 4.637, 8.835], [5.606, 8.102, 9.856], [3.913, 1.186, 6.313], [8.598, 7.536, 14.022], [7.527, 4.396, 9.461], [2.698, 4.848, 16.522], [1.755, 6.451, 12.13], [9.46, 9.825, 6.094], [7.252, 5.671, 10.51], [7.665, 1.368, 7.926], [1.809, 9.397, 5.836], [8.109, 7.894, 9.665], [6.841, 5.403, 6.818], [6.835, 9.361, 7.845], [9.112, 0.469, 10.082], [10.468, 3.797, 9.601], [6.793, 7.977, 8.7], [0.389, 10.054, 5.31], [3.007, 0.001, 5.603], [5.968, 0.271, 12.985], [3.948, 2.685, 5.594], [2.768, 4.512, 8.798], [1.074, 7.456, 8.039], [0.328, 6.162, 5.273], [9.141, 1.09, 8.6], [9.542, 6.713, 6.151], [6.408, 1.336, 11.888], [3.537, 4.511, 7.367], [6.004, 9.291, 12.333], [4.704, 0.626, 13.886], [0.223, 3.339, 11.15], [3.166, 1.264, 7.758], [1.465, 8.93, 7.399], [2.799, 3.037, 9.562], [2.066, 0.373, 12.807], [2.218, 7.992, 5.074], [2.25, 0.523, 10.236], [5.662, 2.394, 10.923], [8.254, 5.712, 6.038], [4.263, 2.856, 15.517], [6.946, 0.243, 6.975], [8.768, 0.243, 14.387], [9.852, 8.877, 23.522], [2.848, 2.38, 21.953], [8.097, 4.784, 23.949], [8.101, 0.97, 22.434], [9.846, 2.382, 21.951], [4.599, 0.97, 22.437], [2.768, 2.471, 19.758], [8.002, 1.175, 20.292], [2.849, 7.628, 21.937], [1.1, 10.022, 23.954], [4.556, 6.78, 20.165], [8.103, 10.026, 23.955], [9.85, 5.1, 22.134], [6.351, 8.878, 23.526], [6.349, 10.354, 22.145], [1.102, 6.215, 22.417], [6.863, 1.748, 17.922], [5.993, 4.426, 18.816], [4.597, 10.025, 23.96], [0.79, 8.758, 19.338], [9.855, 7.628, 21.934], [2.851, 3.633, 23.535], [6.35, 3.636, 23.53], [8.098, 2.34, 23.906], [9.869, 7.299, 19.673], [9.848, 3.634, 23.533], [9.852, 10.354, 22.138], [0.849, 3.573, 19.642], [2.628, 7.751, 19.783], [6.48, 2.706, 19.66], [4.601, 2.338, 23.91], [1.976, 3.151, 14.499], [4.847, 9.21, 17.313], [1.1, 0.969, 22.433], [9.917, 2.172, 19.912], [1.135, 6.344, 20.297], [1.1, 7.579, 23.893], [1.388, 10.43, 18.162], [1.1, 4.778, 23.95], [6.481, 7.671, 19.819], [7.425, 7.004, 15.06], [2.337, 1.635, 18.046], [6.35, 5.101, 22.129], [8.103, 7.586, 23.888], [6.345, 2.38, 21.95], [2.852, 5.098, 22.136], [1.251, 4.879, 18.137], [8.101, 6.218, 22.415], [9.803, 0.845, 18.322], [4.602, 4.782, 23.951], [8.062, 6.406, 20.295], [2.85, 8.876, 23.525], [0.192, 3.683, 16.874], [4.442, 5.516, 17.97], [1.096, 2.335, 23.907], [8.635, 3.367, 18.902], [1.17, 1.064, 20.324], [7.9, 3.752, 15.955], [6.352, 7.631, 21.936], [8.878, 0.951, 15.844], [2.643, 6.671, 18.126], [1.456, 10.062, 16.254], [5.926, 7.132, 17.979], [8.407, 8.587, 19.037], [4.604, 7.585, 23.888], [6.0, 9.551, 19.29], [7.696, 10.367, 18.442], [2.85, 10.353, 22.141], [10.133, 6.198, 18.023], [4.693, 1.838, 20.088], [4.6, 6.217, 22.416], [9.072, 2.614, 17.007], [5.466, 5.335, 16.251], [4.186, 8.065, 15.813], [10.341, 4.226, 13.619], [2.778, 1.041, 14.922], [3.648, 5.22, 14.137], [1.002, 8.987, 11.52], [6.718, 9.864, 16.799], [5.959, 1.496, 15.84], [7.496, 5.63, 16.926], [3.206, 9.353, 18.665], [5.258, 6.74, 14.555], [3.635, 5.241, 11.806], [3.201, 4.249, 19.006], [9.012, 9.121, 14.294], [4.269, 0.367, 16.519], [1.555, 7.581, 15.455], [0.044, 1.128, 11.428], [9.625, 1.11, 13.347], [9.9, 6.648, 14.307]]}, "structure_after_r2SCAN": {"cell_angstrom": [10.5, 10.5, 29.0], "elements": "O O Si O Si O Si O O O O Si O Si O O Si O O O O O O Si O O O O Si O O O Si Si Si O O Si O O Si O Si O O Si Si O O Si O Si Si O Si Si O O O O O O O O O O O Si O O Si Si Hf O O Hf O Hf Hf O O O O O O Hf O Hf O O O O O Hf Hf O Hf Hf O O Hf Hf O O Hf Hf Hf O O Hf O Hf O O O O O O Hf Hf O O O Hf O Hf O O O O O O O O O O O O Hf O O O Hf Hf O O Ba Dy O O O Dy Dy O Dy Dy O O O Ba Dy O O", "tags": "1110001100010010101011111100111101111010010011000101000010111001101101012222221122122222112122221221112112112121112222121212112111211111211211211111111111111111111", "positions_angstrom": [[7.138, 3.038, 10.136], [3.48, 5.596, 9.718], [0.928, 7.301, 11.104], [10.055, 2.446, 8.836], [4.059, 4.326, 5.886], [10.076, 6.903, 7.678], [3.366, 4.209, 14.832], [4.998, 3.315, 11.653], [9.13, 8.247, 5.8], [6.52, 6.773, 7.641], [8.006, 0.011, 5.732], [5.052, 8.218, 11.279], [5.602, 4.932, 5.82], [1.937, 6.441, 5.578], [7.956, 7.242, 12.521], [5.473, 0.71, 6.469], [8.312, 6.857, 10.946], [7.048, 4.171, 7.873], [9.919, 6.676, 11.092], [9.766, 10.467, 7.584], [7.234, 0.476, 13.78], [1.4, 7.427, 9.577], [3.646, 9.034, 11.31], [3.308, 1.578, 9.317], [4.868, 1.506, 9.676], [9.161, 4.716, 9.268], [3.003, 5.303, 5.04], [2.064, 6.485, 7.204], [2.356, 9.936, 11.44], [4.936, 6.808, 12.021], [1.145, 4.615, 8.707], [5.547, 8.132, 9.754], [3.913, 1.186, 6.313], [8.77, 7.599, 13.971], [7.594, 4.39, 9.424], [2.824, 5.0, 16.155], [1.788, 6.39, 12.092], [9.46, 9.825, 6.094], [7.31, 5.608, 10.526], [7.665, 1.368, 7.926], [1.809, 9.397, 5.836], [8.076, 7.883, 9.706], [6.841, 5.403, 6.818], [6.835, 9.361, 7.845], [9.182, 0.464, 10.082], [10.482, 3.846, 9.501], [6.793, 7.977, 8.7], [0.389, 10.054, 5.31], [3.007, 0.001, 5.603], [6.017, 0.176, 12.724], [3.948, 2.685, 5.594], [2.782, 4.545, 8.783], [1.074, 7.456, 8.039], [0.328, 6.162, 5.273], [9.141, 1.09, 8.6], [9.542, 6.713, 6.151], [6.493, 1.021, 11.465], [3.537, 4.511, 7.367], [5.971, 9.099, 12.336], [4.767, 0.743, 13.525], [0.262, 3.459, 11.055], [3.166, 1.264, 7.758], [1.465, 8.93, 7.399], [2.829, 3.084, 9.616], [2.049, 0.375, 12.7], [2.218, 7.992, 5.074], [2.302, 0.54, 10.179], [5.822, 2.303, 10.757], [8.254, 5.712, 6.038], [4.357, 3.001, 15.222], [6.946, 0.243, 6.975], [8.811, 0.298, 14.178], [9.874, 9.19, 23.054], [2.871, 2.692, 21.485], [8.12, 5.096, 23.48], [8.123, 1.282, 21.965], [9.869, 2.694, 21.482], [4.622, 1.282, 21.968], [2.776, 2.711, 19.292], [8.058, 1.524, 19.833], [2.871, 7.94, 21.468], [1.122, 10.334, 23.486], [4.596, 7.056, 19.74], [8.126, 10.338, 23.486], [9.873, 5.413, 21.666], [6.373, 9.191, 23.058], [6.371, 10.667, 21.676], [1.124, 6.528, 21.948], [6.816, 1.878, 17.499], [6.078, 4.586, 18.468], [4.619, 10.338, 23.491], [0.843, 9.0, 18.883], [9.878, 7.94, 21.466], [2.873, 3.946, 23.066], [6.372, 3.949, 23.062], [8.12, 2.652, 23.437], [9.913, 7.554, 19.199], [9.871, 3.947, 23.064], [9.874, 10.667, 21.67], [0.884, 3.822, 19.112], [2.682, 7.974, 19.316], [6.426, 2.795, 19.235], [4.624, 2.65, 23.442], [2.224, 3.422, 13.948], [4.94, 9.352, 16.866], [1.122, 1.281, 21.964], [9.943, 2.451, 19.435], [1.17, 6.605, 19.842], [1.122, 7.892, 23.424], [1.482, 10.627, 17.714], [1.123, 5.09, 23.482], [6.553, 8.004, 19.362], [7.716, 7.055, 15.08], [2.42, 1.853, 17.571], [6.372, 5.414, 21.66], [8.125, 7.898, 23.419], [6.368, 2.693, 21.481], [2.874, 5.411, 21.668], [1.324, 5.153, 17.651], [8.123, 6.531, 21.946], [9.929, 1.112, 17.882], [4.624, 5.095, 23.482], [8.1, 6.679, 19.819], [2.872, 9.189, 23.056], [0.357, 3.92, 16.278], [4.525, 5.718, 17.576], [1.118, 2.647, 23.439], [8.747, 3.633, 18.232], [1.182, 1.357, 19.869], [8.03, 3.826, 15.479], [6.374, 7.944, 21.467], [8.782, 0.91, 15.695], [2.708, 6.881, 17.674], [1.514, 10.3, 15.815], [5.976, 7.325, 17.605], [8.483, 8.867, 18.572], [4.626, 7.897, 23.419], [6.111, 9.838, 18.735], [7.838, 10.581, 17.745], [2.872, 10.665, 21.672], [10.116, 6.35, 17.625], [4.666, 1.977, 19.7], [4.623, 6.53, 21.947], [9.298, 2.786, 16.489], [5.639, 5.42, 15.968], [4.407, 8.161, 15.358], [10.379, 4.452, 13.45], [2.87, 1.271, 14.633], [3.947, 5.4, 13.909], [1.042, 8.92, 11.533], [6.771, 9.939, 16.241], [6.044, 1.666, 15.402], [7.639, 5.541, 16.871], [3.271, 9.561, 18.212], [5.622, 6.817, 14.233], [3.631, 4.998, 11.742], [3.261, 4.484, 18.621], [9.11, 9.209, 14.062], [4.361, 0.523, 16.112], [1.9, 7.978, 14.531], [0.121, 1.278, 11.343], [9.736, 1.265, 13.293], [10.158, 6.845, 14.108]]}, "notes_on_the_results": {"known_limit": "Where our DFT code holds a lanthanide's 4f shell in the core, it uses pslibrary's PAW files with an added f projector. That projector was set by agreement with VASP, so a repeat in VASP isn't wholly independent. "}, "run_times": ["melt and quench of 2 cells with the learned potential PET-MAD, 64 runs (163 atoms): 2,041 to 4,757 s each on 4 vCPUs (AMD EPYC, Intel Xeon).", "r²SCAN relaxation in our DFT code, 128 runs (163 atoms): 119 to 1,450 s each on 16 vCPUs (AMD EPYC, Intel Xeon).", "HSE06 single point in our DFT code, 4 runs (163 atoms): 458 to 1,595 s each on 16 vCPUs (AMD EPYC, Intel Xeon)."]}